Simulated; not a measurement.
{"formula": "Li6FeCl8", "space_group": "I4/mmm", "property": "electronic permittivity and Born charges", "method": {"name": "HSE06 perturbation theory, with the ions held, on the structure from r²SCAN+U (U = 2.5 eV on Fe), in its magnetic order and averaged over that order's domains", "program": "dft", "known_error": "In our tests of HSE06 on 15 magnetic insulators, beside four in which it gave no value or didn't finish, the electronic permittivity was typically 6% from the measured one, and no crystal's mean error was much over 10%, except in two compounds of Eu, whose values were 20 and 51% too high."}, "notes": ["The indices and the reflectance, at normal incidence, hold well below the gap and above the vibrations, and the polarisability is by Clausius and Mossotti's relation. A single permittivity is a mean over directions, and the single index and the reflectance follow from the mean electronic permittivity. The principal indices are listed lowest first, and the birefringence is their spread.", "Tensors have x along a and y in the plane of a and b, and a Born tensor is that of the atom at its site's listed position, with a row for each direction of the field. An element's sites are numbered in the structure's order.", "The structure's stability wasn't tested in HSE06.", "The remaining notes are on the crystal's structure and ground state.", "In our tests on five chlorides and bromides, the gap in r²SCAN with a U was up to 1.5 eV too narrow.", "r²SCAN+U can choose the wrong magnetic order, or give one to a crystal that really has none.", "With a U, an order of the d orbitals can distort a crystal far more than it really does."], "caution": "Some of these results are doubtful; see the notes after them.", "structure": {"cell": {"a": 7.243, "c": 10.289}, "sites": [["Li", "4c", 0, 0.5, 0], ["Li", "8f", 0.25, 0.25, 0.25], ["Fe", "2a", 0, 0, 0], ["Cl", "4d", 0, 0.5, 0.25], ["Cl", "4e", 0, 0, 0.2433], ["Cl", "8h", 0.242, 0.242, 0]], "relaxed_in": "r²SCAN+U (U = 2.5 eV on Fe)", "starting_structure": "a calculated one from the Materials Project"}, "values": {"electronic_permittivity": 2.9, "refractive_index": 1.7, "principal_refractive_indices": [1.7, 1.703, 1.703], "birefringence": 0.003, "reflectance_below_the_gap": 0.067, "electronic_polarisability_Å3_per_formula_unit": 24.9, "electronic_permittivity_tensor": [[2.9, 0, 0], [0, 2.9, 0], [0, 0, 2.89]], "born_charges_e": [{"site": "Li1", "mean": 1.19, "tensor": [[0.97, 0, 0], [0, 1.4, 0], [0, 0, 1.19]]}, {"site": "Li2", "mean": 1.19, "tensor": [[1.19, 0, 0.15], [0, 1.19, 0.15], [0.14, 0.14, 1.18]]}, {"site": "Fe", "mean": 2.01, "tensor": [[2.07, 0, 0], [0, 2.07, 0], [0, 0, 1.89]]}, {"site": "Cl1", "mean": -1.18}, {"site": "Cl2", "mean": -1.13, "tensor": [[-1.12, 0, 0], [0, -1.12, 0], [0, 0, -1.14]]}, {"site": "Cl3", "mean": -1.13, "tensor": [[-1.15, -0.03, 0], [-0.03, -1.15, 0], [0, 0, -1.09]]}]}, "ground_state": {"method": "r²SCAN+U", "program": "dft", "energy_above_hull_meV_per_atom": 2, "magnetic_order": "antiferromagnetic"}, "notes_on_the_results": {"notes": ["Those differ slightly, which adds to the error of any difference between the runs, and can by itself fail a check.", "The field's k-mesh was a little too coarse. So HSE06's response is corrected by half of the change that PBEsol+U shows from that mesh to a converged one, since HSE06's electronic permittivity changed by about that share in our tests. Uncorrected, the mean electronic permittivity is 2.87.", "The remaining notes are on the crystal's structure and ground state.", "The crystal's structure is within 0.1 Å of space group Fm-3m.", "The crystal's relaxation began in space group Fm-3m with 15 atoms in the primitive cell, and didn't keep that symmetry.", "The spins lie 7.2 Å or more apart and hardly couple, so they would be paramagnetic at all but the lowest temperatures."]}, "run_times": {"this_property": ["HSE06 single point (30 atoms, 4 k-points, spin-polarised): 3.2 min on 16 vCPUs (AMD EPYC).", "HSE06 DFPT permittivity and Born charges with their ground state (30 atoms, 4 k-points, spin-polarised): 17 min on 32 vCPUs (AMD EPYC).", "PBEsol+U single point, 2 runs (30 atoms, 24 k-points, spin-polarised): 17 to 37 s each on 4 vCPUs.", "PBEsol+U single point (30 atoms, 72 k-points, spin-polarised): 13 s on 16 vCPUs (AMD EPYC).", "PBEsol+U search for the lowest filling of the orbitals (30 atoms, 4 k-points, spin-polarised, light settings): 2.7 min on 4 vCPUs (Intel Xeon Platinum 8488C).", "PBEsol+U single point with band energies, 2 runs (30 atoms, 72 k-points, spin-polarised): 24 s (bands at 22 k-points) and 28 s (bands at 52 k-points) on 16 vCPUs (AMD EPYC).", "PBEsol+U DFPT permittivity and Born charges with their ground state (30 atoms, 4 k-points, spin-polarised): 55 s on 16 vCPUs (AMD EPYC).", "PBEsol+U DFPT permittivity and Born charges with their ground state (30 atoms, 24 k-points, further k-points of its own for the field's response, spin-polarised): 84 s on 16 vCPUs (AMD EPYC).", "Together these used 11 vCPU-hours."]}}